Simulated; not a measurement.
{"series": "on Si(100)-(2×1), with one OH and one H on each dimer, and every OH on the same side of the row: AlL₃ binds at O–H and loses L as HL", "what_changes": "the ligand L", "about": "These values are gathered from the members' own records, and the series may have further members that aren't given here. A pair of members is compared in the methods that have both. The methods disagree on it if two put it in opposite orders, each by more than any stated margin, and it's otherwise too close to tell if one is within that margin. Signs are counted likewise. A percentage is null where the mean size is within the margin. Agreement between methods doesn't show that they're right.", "quantities": [{"quantity": "the barrier from the lowest earlier minimum on the surface to the saddle, in eV", "methods_and_checks": ["Plane-wave PAW DFT on slabs in VASP 6.6.1, with no zero-point terms. A learned potential proposed the structures, r²SCAN+rVV10 converged them, and any other method is a single point on those. This sort of step missed our check against measurements. Against 4 measured apparent activation energies, of silanes with silica's OH and of water with Al–CH₃, with zero-point terms added, r²SCAN+rVV10 was off by 0.27 eV on average (31% of their mean size), and too low in 2. On the same structures the error was 0.26 eV (30%) in HSE06-D3(BJ), 0.28 eV (33%) in rev-vdW-DF2, 0.48 eV (56%) in RPBE. Of 5 differences over 0.3 eV between those cases, r²SCAN+rVV10 had the right sign in 3, and was off by 0.45 eV (55%) on average. One reference was measured in supercritical CO₂, and one is our slope through two measured rates. No barrier of a metal precursor, or on a nitride, was checked. As a rough test of energies, one molecule's ligand exchanges in r²SCAN+rVV10 released this share of a whole cycle's measured heat, which includes the film's condensation: 72% for Al₂O₃. These checks, and any counts of repeated searches, are from calculations in our DFT code, another code. On our DFT code's structures for 81 cases, VASP's barriers and energies differed from that code's by a mean 0.016 eV in r²SCAN+rVV10 (1.4% of their mean size), by 0.009 eV or less in HSE06-D3(BJ) and RPBE (under 1%), and by 0.031 eV in rev-vdW-DF2 (3%). In the 38 quickest of 64 cases that were repeated whole, r²SCAN+rVV10's values differed by a median 0.013 eV (1%). But three of those searches ended with another path or site, and had values up to fourfold, or 1.5 eV, apart. RPBE has no dispersion term, so can put a state that dispersion binds, as it does a large adsorbed molecule, far too high. The methods' agreement is therefore also counted without it. A value “on a cluster” is a hybrid's on the slab, corrected to the named method on a cluster that is cut from it, and so isn't independent of that hybrid's."], "members": [{"member": "Cl (monomer)", "r²SCAN+rVV10": 0.96, "CCSD(T) on a cluster": 1.07, "HSE06-D3(BJ)": 0.98, "rev-vdW-DF2": 0.91, "RPBE": 0.77, "ωB97M-V on a cluster": 1.02}, {"member": "Me (monomer)", "r²SCAN+rVV10": 0.67, "CCSD(T) on a cluster": 0.82, "HSE06-D3(BJ)": 0.68, "rev-vdW-DF2": 0.63, "RPBE": 0.4, "ωB97M-V on a cluster": 0.82}], "agreement": {"margin": 0.03, "all methods but CCSD(T) on a cluster and RPBE and ωB97M-V on a cluster": {"on_each_member's_sign": {"agree": 2, "disagree": 0}, "on_each_pair's_order": {"agree": 1, "disagree": 0}}, "all methods": {"on_each_member's_sign": {"agree": 2, "disagree": 0}, "on_each_pair's_order": {"agree": 1, "disagree": 0}}, "HSE06-D3(BJ) against r²SCAN+rVV10": {"on_each_member's_sign": {"agree": 2, "disagree": 0}, "on_each_pair's_order": {"agree": 1, "disagree": 0}, "mean_difference": 0.015, "mean_absolute_difference_as_percent_of_the_mean_size": 1.8, "mean_absolute_difference_in_changes_between_members_as_percent_of_their_mean_size": 3.4}, "rev-vdW-DF2 against r²SCAN+rVV10": {"on_each_member's_sign": {"agree": 2, "disagree": 0}, "on_each_pair's_order": {"agree": 1, "disagree": 0}, "mean_difference": -0.045, "mean_absolute_difference_as_percent_of_the_mean_size": 5.5, "mean_absolute_difference_in_changes_between_members_as_percent_of_their_mean_size": 3.4}, "CCSD(T) on a cluster against r²SCAN+rVV10": {"on_each_member's_sign": {"agree": 2, "disagree": 0}, "on_each_pair's_order": {"agree": 1, "disagree": 0}, "mean_difference": 0.13, "mean_absolute_difference_as_percent_of_the_mean_size": 16.0, "mean_absolute_difference_in_changes_between_members_as_percent_of_their_mean_size": 13.8}, "RPBE against r²SCAN+rVV10": {"on_each_member's_sign": {"agree": 2, "disagree": 0}, "on_each_pair's_order": {"agree": 1, "disagree": 0}, "mean_difference": -0.23, "mean_absolute_difference_as_percent_of_the_mean_size": 28.2, "mean_absolute_difference_in_changes_between_members_as_percent_of_their_mean_size": 27.6}, "ωB97M-V on a cluster against r²SCAN+rVV10": {"on_each_member's_sign": {"agree": 2, "disagree": 0}, "on_each_pair's_order": {"agree": 1, "disagree": 0}, "mean_difference": 0.105, "mean_absolute_difference_as_percent_of_the_mean_size": 12.9, "mean_absolute_difference_in_changes_between_members_as_percent_of_their_mean_size": 31.0}}}, {"quantity": "the largest rise on the whole way from the reactants to the products, any desorption included, in eV", "methods_and_checks": ["Plane-wave PAW DFT on slabs in VASP 6.6.1, with no zero-point terms. A learned potential proposed the structures, r²SCAN+rVV10 converged them, and any other method is a single point on those. This sort of step missed our check against measurements. Against 4 measured apparent activation energies, of silanes with silica's OH and of water with Al–CH₃, with zero-point terms added, r²SCAN+rVV10 was off by 0.27 eV on average (31% of their mean size), and too low in 2. On the same structures the error was 0.26 eV (30%) in HSE06-D3(BJ), 0.28 eV (33%) in rev-vdW-DF2, 0.48 eV (56%) in RPBE. Of 5 differences over 0.3 eV between those cases, r²SCAN+rVV10 had the right sign in 3, and was off by 0.45 eV (55%) on average. One reference was measured in supercritical CO₂, and one is our slope through two measured rates. No barrier of a metal precursor, or on a nitride, was checked. As a rough test of energies, one molecule's ligand exchanges in r²SCAN+rVV10 released this share of a whole cycle's measured heat, which includes the film's condensation: 72% for Al₂O₃. These checks, and any counts of repeated searches, are from calculations in our DFT code, another code. On our DFT code's structures for 81 cases, VASP's barriers and energies differed from that code's by a mean 0.016 eV in r²SCAN+rVV10 (1.4% of their mean size), by 0.009 eV or less in HSE06-D3(BJ) and RPBE (under 1%), and by 0.031 eV in rev-vdW-DF2 (3%). In the 38 quickest of 64 cases that were repeated whole, r²SCAN+rVV10's values differed by a median 0.013 eV (1%). But three of those searches ended with another path or site, and had values up to fourfold, or 1.5 eV, apart. RPBE has no dispersion term, so can put a state that dispersion binds, as it does a large adsorbed molecule, far too high. The methods' agreement is therefore also counted without it. A value “on a cluster” is a hybrid's on the slab, corrected to the named method on a cluster that is cut from it, and so isn't independent of that hybrid's."], "members": [{"member": "Cl (monomer)", "r²SCAN+rVV10": 0.96, "CCSD(T) on a cluster": 1.07, "HSE06-D3(BJ)": 0.98, "rev-vdW-DF2": 0.91, "RPBE": 0.77, "ωB97M-V on a cluster": 1.02}, {"member": "Me (monomer)", "r²SCAN+rVV10": 0.67, "CCSD(T) on a cluster": 0.82, "HSE06-D3(BJ)": 0.68, "rev-vdW-DF2": 0.63, "RPBE": 0.4, "ωB97M-V on a cluster": 0.82}], "agreement": {"margin": 0.03, "all methods but CCSD(T) on a cluster and RPBE and ωB97M-V on a cluster": {"on_each_member's_sign": {"agree": 2, "disagree": 0}, "on_each_pair's_order": {"agree": 1, "disagree": 0}}, "all methods": {"on_each_member's_sign": {"agree": 2, "disagree": 0}, "on_each_pair's_order": {"agree": 1, "disagree": 0}}, "HSE06-D3(BJ) against r²SCAN+rVV10": {"on_each_member's_sign": {"agree": 2, "disagree": 0}, "on_each_pair's_order": {"agree": 1, "disagree": 0}, "mean_difference": 0.015, "mean_absolute_difference_as_percent_of_the_mean_size": 1.8, "mean_absolute_difference_in_changes_between_members_as_percent_of_their_mean_size": 3.4}, "rev-vdW-DF2 against r²SCAN+rVV10": {"on_each_member's_sign": {"agree": 2, "disagree": 0}, "on_each_pair's_order": {"agree": 1, "disagree": 0}, "mean_difference": -0.045, "mean_absolute_difference_as_percent_of_the_mean_size": 5.5, "mean_absolute_difference_in_changes_between_members_as_percent_of_their_mean_size": 3.4}, "CCSD(T) on a cluster against r²SCAN+rVV10": {"on_each_member's_sign": {"agree": 2, "disagree": 0}, "on_each_pair's_order": {"agree": 1, "disagree": 0}, "mean_difference": 0.13, "mean_absolute_difference_as_percent_of_the_mean_size": 16.0, "mean_absolute_difference_in_changes_between_members_as_percent_of_their_mean_size": 13.8}, "RPBE against r²SCAN+rVV10": {"on_each_member's_sign": {"agree": 2, "disagree": 0}, "on_each_pair's_order": {"agree": 1, "disagree": 0}, "mean_difference": -0.23, "mean_absolute_difference_as_percent_of_the_mean_size": 28.2, "mean_absolute_difference_in_changes_between_members_as_percent_of_their_mean_size": 27.6}, "ωB97M-V on a cluster against r²SCAN+rVV10": {"on_each_member's_sign": {"agree": 2, "disagree": 0}, "on_each_pair's_order": {"agree": 1, "disagree": 0}, "mean_difference": 0.105, "mean_absolute_difference_as_percent_of_the_mean_size": 12.9, "mean_absolute_difference_in_changes_between_members_as_percent_of_their_mean_size": 31.0}}}, {"quantity": "the saddle's energy from the gas, in eV", "methods_and_checks": ["Plane-wave PAW DFT on slabs in VASP 6.6.1, with no zero-point terms. A learned potential proposed the structures, r²SCAN+rVV10 converged them, and any other method is a single point on those. This sort of step missed our check against measurements. Against 4 measured apparent activation energies, of silanes with silica's OH and of water with Al–CH₃, with zero-point terms added, r²SCAN+rVV10 was off by 0.27 eV on average (31% of their mean size), and too low in 2. On the same structures the error was 0.26 eV (30%) in HSE06-D3(BJ), 0.28 eV (33%) in rev-vdW-DF2, 0.48 eV (56%) in RPBE. Of 5 differences over 0.3 eV between those cases, r²SCAN+rVV10 had the right sign in 3, and was off by 0.45 eV (55%) on average. One reference was measured in supercritical CO₂, and one is our slope through two measured rates. No barrier of a metal precursor, or on a nitride, was checked. As a rough test of energies, one molecule's ligand exchanges in r²SCAN+rVV10 released this share of a whole cycle's measured heat, which includes the film's condensation: 72% for Al₂O₃. These checks, and any counts of repeated searches, are from calculations in our DFT code, another code. On our DFT code's structures for 81 cases, VASP's barriers and energies differed from that code's by a mean 0.016 eV in r²SCAN+rVV10 (1.4% of their mean size), by 0.009 eV or less in HSE06-D3(BJ) and RPBE (under 1%), and by 0.031 eV in rev-vdW-DF2 (3%). In the 38 quickest of 64 cases that were repeated whole, r²SCAN+rVV10's values differed by a median 0.013 eV (1%). But three of those searches ended with another path or site, and had values up to fourfold, or 1.5 eV, apart. RPBE has no dispersion term, so can put a state that dispersion binds, as it does a large adsorbed molecule, far too high. The methods' agreement is therefore also counted without it. A value “on a cluster” is a hybrid's on the slab, corrected to the named method on a cluster that is cut from it, and so isn't independent of that hybrid's."], "members": [{"member": "Cl (monomer)", "r²SCAN+rVV10": -1.07, "CCSD(T) on a cluster": -0.99, "HSE06-D3(BJ)": -1.08, "rev-vdW-DF2": -1.0, "RPBE": -0.03, "ωB97M-V on a cluster": -1.06}, {"member": "Me (monomer)", "r²SCAN+rVV10": -0.67, "CCSD(T) on a cluster": -0.5, "HSE06-D3(BJ)": -0.63, "rev-vdW-DF2": -0.58, "RPBE": 0.24, "ωB97M-V on a cluster": -0.51}], "agreement": {"margin": 0.03, "all methods but CCSD(T) on a cluster and RPBE and ωB97M-V on a cluster": {"on_each_member's_sign": {"agree": 2, "disagree": 0}, "on_each_pair's_order": {"agree": 1, "disagree": 0}}, "all methods": {"on_each_member's_sign": {"agree": 0, "disagree": 1, "too_close_to_tell": 1}, "on_each_pair's_order": {"agree": 1, "disagree": 0}}, "HSE06-D3(BJ) against r²SCAN+rVV10": {"on_each_member's_sign": {"agree": 2, "disagree": 0}, "on_each_pair's_order": {"agree": 1, "disagree": 0}, "mean_difference": 0.015, "mean_absolute_difference_as_percent_of_the_mean_size": 2.9, "mean_absolute_difference_in_changes_between_members_as_percent_of_their_mean_size": 12.5}, "rev-vdW-DF2 against r²SCAN+rVV10": {"on_each_member's_sign": {"agree": 2, "disagree": 0}, "on_each_pair's_order": {"agree": 1, "disagree": 0}, "mean_difference": 0.08, "mean_absolute_difference_as_percent_of_the_mean_size": 9.2, "mean_absolute_difference_in_changes_between_members_as_percent_of_their_mean_size": 5.0}, "CCSD(T) on a cluster against r²SCAN+rVV10": {"on_each_member's_sign": {"agree": 2, "disagree": 0}, "on_each_pair's_order": {"agree": 1, "disagree": 0}, "mean_difference": 0.125, "mean_absolute_difference_as_percent_of_the_mean_size": 14.4, "mean_absolute_difference_in_changes_between_members_as_percent_of_their_mean_size": 22.5}, "RPBE against r²SCAN+rVV10": {"on_each_member's_sign": {"agree": 0, "disagree": 1, "too_close_to_tell": 1}, "on_each_pair's_order": {"agree": 1, "disagree": 0}, "mean_difference": 0.975, "mean_absolute_difference_as_percent_of_the_mean_size": 112.1, "mean_absolute_difference_in_changes_between_members_as_percent_of_their_mean_size": 32.5}, "ωB97M-V on a cluster against r²SCAN+rVV10": {"on_each_member's_sign": {"agree": 2, "disagree": 0}, "on_each_pair's_order": {"agree": 1, "disagree": 0}, "mean_difference": 0.085, "mean_absolute_difference_as_percent_of_the_mean_size": 9.8, "mean_absolute_difference_in_changes_between_members_as_percent_of_their_mean_size": 37.5}}}, {"quantity": "the adsorption energy, in eV", "methods_and_checks": ["Plane-wave PAW DFT on slabs in VASP 6.6.1, with no zero-point terms. A learned potential proposed the structures, r²SCAN+rVV10 converged them, and any other method is a single point on those. This sort of step missed our check against measurements. Against 4 measured apparent activation energies, of silanes with silica's OH and of water with Al–CH₃, with zero-point terms added, r²SCAN+rVV10 was off by 0.27 eV on average (31% of their mean size), and too low in 2. On the same structures the error was 0.26 eV (30%) in HSE06-D3(BJ), 0.28 eV (33%) in rev-vdW-DF2, 0.48 eV (56%) in RPBE. Of 5 differences over 0.3 eV between those cases, r²SCAN+rVV10 had the right sign in 3, and was off by 0.45 eV (55%) on average. One reference was measured in supercritical CO₂, and one is our slope through two measured rates. No barrier of a metal precursor, or on a nitride, was checked. As a rough test of energies, one molecule's ligand exchanges in r²SCAN+rVV10 released this share of a whole cycle's measured heat, which includes the film's condensation: 72% for Al₂O₃. These checks, and any counts of repeated searches, are from calculations in our DFT code, another code. On our DFT code's structures for 81 cases, VASP's barriers and energies differed from that code's by a mean 0.016 eV in r²SCAN+rVV10 (1.4% of their mean size), by 0.009 eV or less in HSE06-D3(BJ) and RPBE (under 1%), and by 0.031 eV in rev-vdW-DF2 (3%). In the 38 quickest of 64 cases that were repeated whole, r²SCAN+rVV10's values differed by a median 0.013 eV (1%). But three of those searches ended with another path or site, and had values up to fourfold, or 1.5 eV, apart. RPBE has no dispersion term, so can put a state that dispersion binds, as it does a large adsorbed molecule, far too high. The methods' agreement is therefore also counted without it. A value “on a cluster” is a hybrid's on the slab, corrected to the named method on a cluster that is cut from it, and so isn't independent of that hybrid's."], "members": [{"member": "Cl (monomer)", "r²SCAN+rVV10": -2.03, "CCSD(T) on a cluster": -2.05, "HSE06-D3(BJ)": -2.06, "rev-vdW-DF2": -1.91, "RPBE": -0.79, "ωB97M-V on a cluster": -2.08}, {"member": "Me (monomer)", "r²SCAN+rVV10": -1.33, "CCSD(T) on a cluster": -1.33, "HSE06-D3(BJ)": -1.31, "rev-vdW-DF2": -1.21, "RPBE": -0.16, "ωB97M-V on a cluster": -1.33}], "agreement": {"margin": 0.03, "all methods but CCSD(T) on a cluster and RPBE and ωB97M-V on a cluster": {"on_each_member's_sign": {"agree": 2, "disagree": 0}, "on_each_pair's_order": {"agree": 1, "disagree": 0}}, "all methods": {"on_each_member's_sign": {"agree": 2, "disagree": 0}, "on_each_pair's_order": {"agree": 1, "disagree": 0}}, "HSE06-D3(BJ) against r²SCAN+rVV10": {"on_each_member's_sign": {"agree": 2, "disagree": 0}, "on_each_pair's_order": {"agree": 1, "disagree": 0}, "mean_difference": -0.005, "mean_absolute_difference_as_percent_of_the_mean_size": 1.5, "mean_absolute_difference_in_changes_between_members_as_percent_of_their_mean_size": 7.1}, "rev-vdW-DF2 against r²SCAN+rVV10": {"on_each_member's_sign": {"agree": 2, "disagree": 0}, "on_each_pair's_order": {"agree": 1, "disagree": 0}, "mean_difference": 0.12, "mean_absolute_difference_as_percent_of_the_mean_size": 7.1, "mean_absolute_difference_in_changes_between_members_as_percent_of_their_mean_size": 0.0}, "CCSD(T) on a cluster against r²SCAN+rVV10": {"on_each_member's_sign": {"agree": 2, "disagree": 0}, "on_each_pair's_order": {"agree": 1, "disagree": 0}, "mean_difference": -0.01, "mean_absolute_difference_as_percent_of_the_mean_size": 0.6, "mean_absolute_difference_in_changes_between_members_as_percent_of_their_mean_size": 2.9}, "RPBE against r²SCAN+rVV10": {"on_each_member's_sign": {"agree": 2, "disagree": 0}, "on_each_pair's_order": {"agree": 1, "disagree": 0}, "mean_difference": 1.21, "mean_absolute_difference_as_percent_of_the_mean_size": 71.7, "mean_absolute_difference_in_changes_between_members_as_percent_of_their_mean_size": 10.0}, "ωB97M-V on a cluster against r²SCAN+rVV10": {"on_each_member's_sign": {"agree": 2, "disagree": 0}, "on_each_pair's_order": {"agree": 1, "disagree": 0}, "mean_difference": -0.025, "mean_absolute_difference_as_percent_of_the_mean_size": 1.5, "mean_absolute_difference_in_changes_between_members_as_percent_of_their_mean_size": 7.1}}}, {"quantity": "the reaction energy, in eV", "methods_and_checks": ["Plane-wave PAW DFT on slabs in VASP 6.6.1, with no zero-point terms. A learned potential proposed the structures, r²SCAN+rVV10 converged them, and any other method is a single point on those. This sort of step missed our check against measurements. Against 4 measured apparent activation energies, of silanes with silica's OH and of water with Al–CH₃, with zero-point terms added, r²SCAN+rVV10 was off by 0.27 eV on average (31% of their mean size), and too low in 2. On the same structures the error was 0.26 eV (30%) in HSE06-D3(BJ), 0.28 eV (33%) in rev-vdW-DF2, 0.48 eV (56%) in RPBE. Of 5 differences over 0.3 eV between those cases, r²SCAN+rVV10 had the right sign in 3, and was off by 0.45 eV (55%) on average. One reference was measured in supercritical CO₂, and one is our slope through two measured rates. No barrier of a metal precursor, or on a nitride, was checked. As a rough test of energies, one molecule's ligand exchanges in r²SCAN+rVV10 released this share of a whole cycle's measured heat, which includes the film's condensation: 72% for Al₂O₃. These checks, and any counts of repeated searches, are from calculations in our DFT code, another code. On our DFT code's structures for 81 cases, VASP's barriers and energies differed from that code's by a mean 0.016 eV in r²SCAN+rVV10 (1.4% of their mean size), by 0.009 eV or less in HSE06-D3(BJ) and RPBE (under 1%), and by 0.031 eV in rev-vdW-DF2 (3%). In the 38 quickest of 64 cases that were repeated whole, r²SCAN+rVV10's values differed by a median 0.013 eV (1%). But three of those searches ended with another path or site, and had values up to fourfold, or 1.5 eV, apart. RPBE has no dispersion term, so can put a state that dispersion binds, as it does a large adsorbed molecule, far too high. The methods' agreement is therefore also counted without it. A value “on a cluster” is a hybrid's on the slab, corrected to the named method on a cluster that is cut from it, and so isn't independent of that hybrid's."], "members": [{"member": "Cl (monomer)", "r²SCAN+rVV10": -1.1, "CCSD(T) on a cluster": -1.24, "HSE06-D3(BJ)": -1.14, "rev-vdW-DF2": -1.03, "RPBE": -0.45, "ωB97M-V on a cluster": -1.21}, {"member": "Me (monomer)", "r²SCAN+rVV10": -2.58, "HSE06-D3(BJ)": -2.51, "rev-vdW-DF2": -2.45, "RPBE": -1.9}], "agreement": {"margin": 0.03, "all methods but CCSD(T) on a cluster and RPBE and ωB97M-V on a cluster": {"on_each_member's_sign": {"agree": 2, "disagree": 0}, "on_each_pair's_order": {"agree": 1, "disagree": 0}}, "all methods": {"on_each_member's_sign": {"agree": 2, "disagree": 0}, "on_each_pair's_order": {"agree": 1, "disagree": 0}}, "HSE06-D3(BJ) against r²SCAN+rVV10": {"on_each_member's_sign": {"agree": 2, "disagree": 0}, "on_each_pair's_order": {"agree": 1, "disagree": 0}, "mean_difference": 0.015, "mean_absolute_difference_as_percent_of_the_mean_size": 3.0, "mean_absolute_difference_in_changes_between_members_as_percent_of_their_mean_size": 7.4}, "rev-vdW-DF2 against r²SCAN+rVV10": {"on_each_member's_sign": {"agree": 2, "disagree": 0}, "on_each_pair's_order": {"agree": 1, "disagree": 0}, "mean_difference": 0.1, "mean_absolute_difference_as_percent_of_the_mean_size": 5.4, "mean_absolute_difference_in_changes_between_members_as_percent_of_their_mean_size": 4.1}, "RPBE against r²SCAN+rVV10": {"on_each_member's_sign": {"agree": 2, "disagree": 0}, "on_each_pair's_order": {"agree": 1, "disagree": 0}, "mean_difference": 0.665, "mean_absolute_difference_as_percent_of_the_mean_size": 36.1, "mean_absolute_difference_in_changes_between_members_as_percent_of_their_mean_size": 2.0}}}]}